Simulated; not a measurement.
{"formula": "WSe2", "space_group": "P6_3/mmc", "property": "point defect", "of": {"defect": "N on Se's site"}, "method": {"name": "HSE06 supercell at one k-point, with the atoms relaxed from where r²SCAN+rVV10 left them after a search in PBEsol, and corrected for its size, with r²SCAN+rVV10's changes of energy in a larger supercell of 114 atoms", "program": "VASP 6.6.1, with our DFT code for the band gap and the permittivities, and pydefect 0.10.1 for the correction", "known_error": "Only two deep acceptors' levels were checked, which were 0.06 and 0.13 eV deeper than measured; those tests had no larger supercell and no relaxation in the hybrid."}, "notes": ["Charges from +1 to −1 were calculated, in a supercell of 54 atoms whose images lie 9.9 Å apart. There, at one mean-value k-point, away from Γ, VASP relaxed nine defect structures with PBEsol, and then, with r²SCAN+rVV10, the best at each charge that the defect held. A relaxation stops, often at its first step in the second functional, once it is predicted to gain under 4 meV more in the first or 8 meV in the second, and that gain is counted. One that runs out of steps may have up to 50 meV left. The size correction (after Kumagai and Oba) uses a static permittivity of 6.4 to 14.6 by axis.", "Only the nearest neighbours are listed, so longer bonds may be left out.", "The remaining notes are on the crystal's structure and ground state.", "The gap in r²SCAN+rVV10 is typically 20 to 30% too narrow, by our tests."], "caution": "Some of these results are doubtful; see the notes after them.", "structure": {"cell": {"a": 3.3, "c": 13.149}, "sites": [["W", "2c", "1/3", "2/3", 0.25], ["Se", "4f", "1/3", "2/3", 0.6233]], "relaxed_in": "r²SCAN+rVV10", "starting_structure": "a measured one from the Crystallography Open Database"}, "values": {"host_band_gap_eV": 1.52, "stable_charges": [0, -1], "transition_levels": [{"charges": "0/-1", "above_valence_band_eV": null, "below_conduction_band_eV": null}]}, "ground_state": {"method": "r²SCAN+rVV10", "program": "our DFT code", "energy_above_hull_meV_per_atom": 0, "magnetic_order": "none"}, "notes_on_the_results": {"notes": ["VASP then relaxed the perfect cell and two of the defect's structures in HSE06, on the same lattice but without dispersion forces. The perfect cell's atoms moved by up to 0.02 Å, which gained 0.13 eV, and the defect's structures were given the same moves beforehand. The valence-band top is the perfect cell's highest level, moved by r²SCAN's step from its k-point to the true top. The gap of 1.52 eV is HSE06's by our DFT code on r²SCAN's structure, plus the 0.02 eV by which relaxing widened it at the cell's k-point. These values leave out spin–orbit coupling, which narrows the ground state's gap by 0.08 eV.", "A carrier that is widely spread in r²SCAN isn't shown to be localised in the hybrid. In so small a cell its exchange with itself and the size correction then make its level too deep, so that isn't settled. In our tests such acceptors came out 0.15 to 0.35 eV deeper than measured.", "With r²SCAN+rVV10, VASP also relaxed the states that are stable or nearly so in a larger supercell, of 114 atoms whose images lie 14.4 Å apart, and corrected them likewise. That changed their energies by +0.03 eV at 0 and −0.09 eV at −1. HSE06 wasn't run in that cell, and its energies at those charges are given the same changes. A still larger cell might move a level by up to as much again, either way.", "As the Fermi level rises through the gap, the defect's charge goes from 0 to −1. (0/−1) isn't settled, and came out 0.51 eV above the valence-band top and 1.01 eV below the conduction-band bottom. No positive state was found to be stable in the gap.", "Counting from the valence-band top, the study from r²SCAN+rVV10's energies, in HSE06's gap of 1.50 eV on r²SCAN's structure, has (0/−1) at 0.28 eV.", "At a charge of −1, it has 3 W at 2.01 Å, where Se had 3 W at 2.52 Å, and lies 0.7 Å off the site. At a charge of 0, with one unpaired electron and 60% of the atoms' spin on two W and one N, it has 3 W at 2.00 Å, where Se had 3 W at 2.52 Å, and lies 0.7 Å off the site.", "The defect's own relaxation in HSE06 gained 0.00 eV at 0 and 0.01 eV at −1.", "The following capture's numbers are only for information, and aren't settled, since its level isn't. At a charge of 0 the defect can capture an electron from the conduction-band bottom, which frees 1.01 eV. The atoms then move, by 0.8 amu^½ Å in mass-weighted distance, and give 0.04 eV to phonons, so the emission peaks at 0.97 eV. They relax too little within the cell for the phonons' energy to be told from noise, but by a classical estimate the band is 0.11 eV wide at half its height at 300 K. As it came, that energy is 48 meV, for a Huang–Rhys factor of 0.9, which is only for information. The two states' parabolas cross 5.7 eV up, which is the classical barrier to capture without light. Any error in HSE06's gap passes into these energies."]}, "run_times": {"this_property": ["Our DFT code, r²SCAN single point, 2 runs (6 atoms): 4 s (363 k-points) and 6 s (98 k-points) on 4 vCPUs.", "Our DFT code, r²SCAN single point with band energies, 3 runs (6 atoms): from 4 s (98 k-points, bands at 27 k-points) to 15 s (243 k-points, bands at 4 k-points) on 4 vCPUs, summing to 28 s.", "Our DFT code, HSE06 single point with band energies (6 atoms, 128 k-points, bands at 3 k-points): 21 s on 16 vCPUs (AMD EPYC).", "Our DFT code, r²SCAN DFPT Γ-point phonons, permittivity and Born charges with their ground state (6 atoms, 128 k-points, 128-point k-mesh for the density and further k-points of its own for the field's response): 44 s on 4 vCPUs (AMD EPYC 9R45).", "pydefect, finite-size charge corrections, 17 runs: 2 to 3 s each on 4 vCPUs, summing to 38 s.", "Its runs, timed or not, include those on the perfect crystal, and the semilocal search for the defect's structures."]}}